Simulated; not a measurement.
{"formula": "KPb2InCl6", "space_group": "R3", "property": "refractive index and optical absorption", "method": {"name": "r²SCAN with spin–orbit coupling, by independent particles, with the shift that would give HSE06's gap without the coupling, and without excitons, local fields or phonons", "program": "dft", "known_error": "In our tests it missed 15 measured gaps of compounds of Tl, Pb or Bi by 0.4 eV on average, mostly too low, and eight refractive indices were 4% too high."}, "notes": ["Each transition is smeared by 0.1 eV, which limits how well an onset is placed.", "If this is a halide perovskite, its gap with the coupling is far too narrow: in our tests by 0.5 eV with germanium, and in static cubic cells by 1.1 to 2.1 with tin and 1.5 with lead.", "The remaining notes are on the crystal's structure and ground state.", "Without spin–orbit coupling, the gap in r²SCAN+rVV10 of a halide of Tl or Pb is typically about 10% too narrow.", "With spin–orbit coupling a gap in r²SCAN+rVV10 is usually too narrow, so it needn't be nearer the real one than the gap without."], "caution": "The crystal's structure or ground state is in some doubt; see the notes after the results.", "structure": {"cell": {"a": 7.925, "c": 16.891}, "sites": [["K", "3a", 0, 0, 0], ["Pb", "3a", 0, 0, 0.244], ["Pb", "3a", 0, 0, 0.7349], ["In", "3a", 0, 0, 0.493], ["Cl", "9b", 0.0743, 0.395, 0.2913], ["Cl", "9b", 0.0875, 0.7138, 0.8058]], "relaxed_in": "r²SCAN+rVV10", "starting_structure": "a calculated one from the Alexandria database"}, "values": {"refractive_index_at_long_wavelengths": 2.03, "electronic_permittivity": 4.1, "refractive_index_at_589_nm": 2.13, "birefringence_at_long_wavelengths": 0.012, "birefringence_at_589_nm": 0.004, "abbe_number": 12, "onset_of_direct_absorption_at_1_per_μm_eV": 3.16, "onset_above_band_gap_eV": 0.25, "onset_of_direct_absorption_at_10_per_μm_eV": 3.83, "direct_absorption_at_589_nm_per_μm": 0, "efficiency_of_an_ideal_solar_cell_0.5_μm_thick_by_direct_absorption_percent": 2.8}, "ground_state": {"method": "r²SCAN+rVV10", "program": "dft", "energy_above_hull_meV_per_atom": 65, "magnetic_order": "none"}, "notes_on_the_results": {"notes": ["Every transition is moved up by 0.47 eV, which without the coupling would make the least direct gap 3.63 eV, as in HSE06. The coupling narrows r²SCAN's least direct gap by 0.46 eV, to 2.69 eV, which the shift makes 3.16 eV. It narrows r²SCAN's band gap by 0.72 eV, and the same change turns the 3.63 eV in HSE06 into 2.91 eV.", "All polarisations reach 1 per μm together, at 3.16 eV.", "Up to 10 eV, the mean ε₂, smoothed by 0.1 eV, has peaks of 0.90 at 3.3 eV and 5.2 at 5.8 eV.", "Sunlight (AM1.5G) offers 2.4 mA/cm² above the band gap of 2.91 eV, of which a film 500 nm thick on a mirror, with no reflection at its front, absorbs 1.2 by direct transitions. With only the radiative loss of a perfect absorber with that gap, a film's efficiency would be 2.8%.", "Without the coupling, by the same functional and shift, absorption would reach 1 per μm at 3.63 eV, which is at its band gap of 3.63 eV; the spread between polarisations would be 0.13 eV; the index at 589 nm would be 2.07; the Abbe number would be 16.4; a film's efficiency would be 0.8%.", "The remaining notes are on the crystal's structure and ground state.", "The crystal's relaxation moved far from the starting structure."]}, "run_times": {"this_property": ["r²SCAN single point, 2 runs (10 atoms): 5 s (50 k-points) and 7 s (5×5×5 k-mesh) on 4 vCPUs (AMD EPYC).", "r²SCAN single point with band energies, 3 runs (10 atoms, 50 k-points): from 8 s (bands at 19 k-points) to 12 s (bands at 48 k-points) on 4 vCPUs, summing to 30 s.", "HSE06 single point with band energies (10 atoms, 3×3×3 k-mesh, bands at 4 k-points): 23 s on 16 vCPUs (AMD EPYC).", "r²SCAN+SOC single point with band energies (10 atoms, 50 k-points, with a search for the band edges over many further k-points): 16 s on 16 vCPUs (Intel Xeon).", "r²SCAN+SOC single point with independent-particle optics (10 atoms, 4×4×4 k-mesh, 12×12×12 k-mesh for the optics, 200 bands): 6.0 min on 16 vCPUs (AMD EPYC).", "r²SCAN single point with independent-particle optics (10 atoms, 4×4×4 k-mesh, 12×12×12 k-mesh for the optics, 100 bands): 2.0 min on 16 vCPUs (Intel Xeon).", "r²SCAN single point with independent-particle optics (10 atoms, 4×4×4 k-mesh, 100 bands, k·p interpolation between the k-points): 22 s on 4 vCPUs (AMD EPYC).", "Together these used 2.4 vCPU-hours."]}}